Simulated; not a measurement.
{"material": "amorphous SiO₂/largely crystalline HfO₂ with an oxide layer of 75% Sn and 25% Ti", "family": "dipole layers between amorphous silica and largely crystalline hafnia", "design": {"dopant": "Ti", "codopant": "Sn", "share": 75}, "added_cations_1e14_per_cm2": {"Sn": 5.44, "Ti": 1.81}, "method": "Learned potentials made this structure. NEP89 quenched the two films, and PET-MAD relaxed them, and then, with every mass set to 25 u, melted the middle of the stack at 5000 K, held it at 3200 K for 4.5 ps, cooled it to 1400 K in 9 ps and then to 100 K, and relaxed it. r²SCAN at 500 eV (PAW, Γ point, dipole correction) then relaxed it for up to 12 steps, towards 0.12 eV/Å. Atoms tagged 0 stayed where the potentials put them, and those tagged 2 moved as one body. The undoped stacks' and crystalline oxides' values were calculated beforehand in the DFT code, with the same PAW files. A threshold shift is the vacuum step of a blank, which is the same stack with a layer of HfO₂, less this stack's.", "check_against_measurements": "This method missed its check: for six elements, differences between mean shifts were 0.32 V off, where 0.25 was allowed and predicting no change gives 0.44. That supports a large change's direction, and not its size. The other quantities are unchecked. No measured shift was compared for Sn. Measured with Ti alone, in other stacks: about +0.25 V for 1 nm of its oxide (Maeng et al., Applied Physics Letters 96, 082905, 2010).", "limits": "There is no silicon channel, gate metal or fixed charge, and the layer was put at the interface by hand. The potentials have no explicit long-range electrostatics. PET-MAD's energies favour large dipoles more than r²SCAN's do, so it probably exaggerates differences between layers. The slab's free faces can set its gap. The melt's height is fixed by an assumed volume for each oxide, which the added thickness mostly repeats.", "note": "This is one small glass. Its step scatters from glass to glass by 0.6 to 1.2 V, depending on the layer, so only the mean of many is a prediction. A state's shares are as the DFT code divides it among the atoms, and another division would give other shares.", "zero_of_the_shifts": "The blank only adds HfO₂ to HfO₂, which should shift nothing, yet its vacuum step lies 0.26 ± 0.05 V from that of the stack with no layer, for an unknown cause. So the zero of these shifts is unsure by about that much, and those from the blank were mostly more negative than the measured ones. This layer's mean shift is negative from the blank and positive from the stack with no layer, so the calculation doesn't show which way it moves a threshold.", "threshold_shift_of_all_cells_V": {"mean": -0.177, "standard_error": 0.064, "cells": 120, "mean_from_the_stack_with_no_layer": 0.059}, "r2SCAN": {"vacuum_step_hafnia_less_silica_eV": -1.66, "slab_gap_eV": 3.081, "highest_filled_state_shares": {"Si": 0.0, "O": 0.96, "Hf": 0.04, "Sn": 0.0, "Ti": 0.0}, "lowest_empty_state_shares": {"Si": 0.03, "O": 0.5, "Hf": 0.03, "Sn": 0.27, "Ti": 0.17}, "threshold_shift_V": -0.181, "largest_force_left_eV_per_angstrom": 0.074, "dopants": {"Sn": {"effective_coordination_number": 5.18, "oxygen_bond_angstrom": 2.049, "share_of_its_oxygens_on_Si": 0.41, "share_of_its_oxygens_on_Hf": 0.59}, "Ti": {"effective_coordination_number": 4.36, "oxygen_bond_angstrom": 1.857, "share_of_its_oxygens_on_Si": 0.38, "share_of_its_oxygens_on_Hf": 0.5}}, "Si_O_Si_bridges": 41, "oxygens_on_one_Si": 14, "O_O_bonds": 0}, "structure_from_the_learned_potentials": {"cell_angstrom": [10.5, 10.5, 29.0], "elements": "Si O O O O Si Si O O O Si O Si O O Si Si O Si Si O O O O O O O Si O O Si O O O O O O O Si O Si Si O O Si O Si O O O O Si O O O O Si O O O Si O O Si O O Si O O Si Si Si O O O O Hf O O Hf Hf O O O O O Hf O O O O O Hf O O O Hf O O O O O O Hf O O Hf Hf Hf O O O O O Hf O O Hf Hf Hf O O Hf O O Hf O O O O Hf Hf O O Hf O Hf O Hf Hf O Hf Hf O O Sn O Sn O O O O O O O O O Ti Sn Sn Sn O Sn Ti O O O O", "tags": "111110100100100011010101010011010011110010011010100100100001111001011011112111211211121112121122212211112122121221111112222221212122112222122222111111111111111111111111", "positions_angstrom": [[7.549, 1.996, 14.705], [7.922, 9.452, 12.395], [2.5, 8.499, 10.542], [0.047, 9.401, 11.551], [8.437, 4.606, 12.817], [1.683, 9.349, 5.788], [9.157, 6.902, 9.494], [3.358, 4.165, 8.384], [4.925, 0.256, 5.545], [8.611, 8.298, 10.124], [9.61, 0.079, 5.972], [5.833, 0.377, 8.012], [3.353, 1.556, 11.275], [0.012, 7.313, 8.664], [5.95, 8.423, 5.216], [5.747, 9.278, 8.282], [8.202, 2.036, 9.937], [2.621, 2.889, 11.851], [7.364, 8.308, 6.06], [6.063, 2.415, 12.097], [2.105, 6.207, 7.631], [9.741, 9.824, 14.363], [8.967, 1.576, 5.794], [6.457, 2.898, 15.546], [4.511, 8.769, 7.337], [5.201, 8.845, 9.745], [7.072, 8.589, 7.643], [4.584, 9.181, 5.743], [8.652, 0.511, 10.368], [8.651, 7.359, 14.448], [1.116, 0.447, 8.093], [5.38, 3.75, 12.76], [8.209, 4.13, 6.484], [3.106, 8.949, 5.065], [5.638, 8.907, 14.009], [2.757, 5.09, 12.996], [6.748, 2.438, 10.607], [4.81, 1.365, 11.95], [8.014, 2.541, 6.716], [8.266, 6.064, 8.385], [8.931, 9.565, 11.144], [0.682, 6.831, 7.26], [0.907, 7.991, 6.181], [8.908, 3.085, 17.995], [5.333, 7.454, 13.212], [1.533, 2.036, 8.078], [0.509, 9.366, 15.192], [8.243, 2.182, 8.288], [1.881, 5.055, 10.308], [2.145, 10.183, 7.1], [6.48, 2.259, 6.308], [1.513, 9.729, 10.931], [10.131, 0.107, 7.53], [10.202, 5.732, 6.604], [7.249, 1.948, 13.107], [7.892, 6.78, 5.891], [8.597, 5.654, 6.835], [3.987, 2.076, 7.118], [8.492, 9.428, 5.653], [9.415, 5.845, 10.69], [1.918, 4.369, 11.802], [3.832, 6.534, 9.502], [9.19, 3.175, 10.564], [5.31, 1.259, 6.749], [0.48, 10.253, 5.094], [3.523, 1.808, 9.685], [3.064, 2.584, 8.316], [1.147, 10.473, 9.576], [2.447, 0.291, 11.741], [2.675, 5.5, 8.951], [4.005, 7.89, 10.362], [9.43, 4.456, 11.54], [2.254, 5.317, 18.23], [7.401, 2.723, 20.147], [2.028, 9.304, 22.121], [2.162, 0.315, 18.336], [7.381, 9.507, 18.519], [1.287, 3.098, 15.349], [9.027, 9.304, 22.12], [3.615, 9.307, 18.617], [2.106, 6.555, 19.741], [3.778, 8.978, 23.934], [9.352, 8.224, 18.522], [0.287, 0.133, 20.147], [7.314, 8.037, 20.05], [2.024, 1.331, 21.92], [2.165, 1.637, 16.375], [0.228, 5.929, 20.228], [3.877, 5.389, 20.263], [5.527, 4.052, 22.12], [0.176, 2.757, 20.283], [9.028, 4.056, 22.123], [5.515, 6.993, 19.837], [3.729, 7.892, 20.07], [3.777, 1.285, 23.874], [0.276, 6.537, 23.885], [3.779, 10.417, 22.403], [6.032, 0.662, 18.023], [7.278, 6.536, 23.879], [2.029, 4.056, 22.118], [3.853, 7.733, 16.792], [7.242, 0.207, 20.24], [4.046, 0.12, 20.151], [5.569, 1.632, 19.813], [0.28, 3.726, 23.933], [5.543, 8.62, 18.499], [5.527, 7.832, 23.51], [0.276, 10.419, 22.404], [9.102, 1.657, 19.793], [7.276, 3.726, 23.935], [7.67, 8.679, 16.482], [0.276, 8.98, 23.933], [9.025, 1.332, 21.923], [3.613, 2.739, 19.905], [3.852, 4.188, 18.456], [5.736, 3.281, 18.408], [0.158, 8.2, 16.31], [0.325, 9.73, 18.193], [8.908, 6.784, 19.878], [9.027, 7.832, 23.511], [9.028, 6.583, 21.926], [3.779, 6.536, 23.882], [5.527, 2.58, 23.509], [5.525, 1.331, 21.924], [0.277, 1.286, 23.876], [1.792, 1.777, 19.794], [7.276, 8.977, 23.934], [1.03, 2.5, 17.829], [5.525, 6.579, 21.926], [4.31, 6.921, 14.395], [9.027, 2.581, 23.509], [2.026, 7.833, 23.514], [7.004, 0.5, 15.209], [7.22, 5.479, 20.272], [0.278, 5.171, 22.411], [5.528, 9.302, 22.118], [3.778, 5.17, 22.409], [7.278, 1.285, 23.881], [8.965, 7.098, 16.547], [7.278, 5.168, 22.408], [2.026, 6.583, 21.929], [2.027, 2.581, 23.506], [7.279, 10.419, 22.407], [3.777, 3.727, 23.934], [9.049, 2.33, 15.084], [7.417, 4.192, 18.695], [4.509, 7.63, 11.869], [10.104, 3.437, 16.366], [1.703, 8.306, 18.738], [3.751, 2.389, 17.36], [1.912, 9.07, 14.402], [9.042, 0.295, 18.227], [3.752, 1.993, 14.818], [9.35, 5.216, 15.684], [5.312, 5.814, 18.117], [8.43, 5.861, 18.112], [6.615, 6.541, 13.027], [7.859, 5.741, 14.136], [3.844, 3.822, 14.057], [7.802, 9.296, 14.387], [3.738, 8.802, 15.126], [0.382, 4.255, 12.214], [5.266, 1.48, 16.32], [4.991, 6.221, 16.272], [4.111, 4.706, 15.897], [6.709, 5.987, 15.673], [3.897, 10.394, 16.347], [0.811, 0.065, 16.279]]}, "structure_after_r2SCAN": {"cell_angstrom": [10.5, 10.5, 29.0], "elements": "Si O O O O Si Si O O O Si O Si O O Si Si O Si Si O O O O O O O Si O O Si O O O O O O O Si O Si Si O O Si O Si O O O O Si O O O O Si O O O Si O O Si O O Si O O Si Si Si O O O O Hf O O Hf Hf O O O O O Hf O O O O O Hf O O O Hf O O O O O O Hf O O Hf Hf Hf O O O O O Hf O O Hf Hf Hf O O Hf O O Hf O O O O Hf Hf O O Hf O Hf O Hf Hf O Hf Hf O O Sn O Sn O O O O O O O O O Ti Sn Sn Sn O Sn Ti O O O O", "tags": "111110100100100011010101010011010011110010011010100100100001111001011011112111211211121112121122212211112122121221111112222221212122112222122222111111111111111111111111", "positions_angstrom": [[7.934, 1.934, 14.522], [8.033, 9.458, 12.327], [2.569, 8.495, 10.555], [0.108, 9.348, 11.473], [8.48, 4.378, 12.669], [1.683, 9.349, 5.788], [9.176, 6.86, 9.49], [3.358, 4.165, 8.384], [4.925, 0.256, 5.545], [8.619, 8.246, 10.111], [9.61, 0.079, 5.972], [5.833, 0.377, 8.012], [3.426, 1.55, 11.263], [0.012, 7.313, 8.664], [5.95, 8.423, 5.216], [5.747, 9.278, 8.282], [8.251, 2.001, 9.906], [2.739, 2.901, 11.893], [7.364, 8.308, 6.06], [6.138, 2.407, 12.073], [2.105, 6.207, 7.631], [10.082, 9.68, 14.148], [8.967, 1.576, 5.794], [6.952, 2.817, 15.491], [4.511, 8.769, 7.337], [5.228, 8.847, 9.744], [7.072, 8.589, 7.643], [4.584, 9.181, 5.743], [8.698, 0.468, 10.292], [8.963, 7.229, 14.201], [1.116, 0.447, 8.093], [5.424, 3.698, 12.774], [8.209, 4.13, 6.484], [3.106, 8.949, 5.065], [5.892, 8.788, 13.867], [2.809, 5.128, 12.951], [6.831, 2.471, 10.582], [4.904, 1.329, 11.87], [8.014, 2.541, 6.716], [8.266, 6.064, 8.385], [9.009, 9.538, 11.056], [0.682, 6.831, 7.26], [0.907, 7.991, 6.181], [9.33, 2.996, 17.662], [5.594, 7.361, 13.022], [1.533, 2.036, 8.078], [0.899, 9.216, 14.883], [8.243, 2.182, 8.288], [1.885, 5.044, 10.296], [2.145, 10.183, 7.1], [6.48, 2.259, 6.308], [1.58, 9.723, 10.913], [10.131, 0.107, 7.53], [10.202, 5.732, 6.604], [7.375, 1.896, 13.001], [7.892, 6.78, 5.891], [8.597, 5.654, 6.835], [3.987, 2.076, 7.118], [8.492, 9.428, 5.653], [9.479, 5.777, 10.659], [1.98, 4.378, 11.788], [3.851, 6.519, 9.478], [9.345, 3.077, 10.462], [5.31, 1.259, 6.749], [0.48, 10.253, 5.094], [3.532, 1.822, 9.681], [3.064, 2.584, 8.316], [1.205, 10.465, 9.565], [2.48, 0.314, 11.726], [2.675, 5.5, 8.951], [4.051, 7.868, 10.335], [9.531, 4.348, 11.438], [2.618, 5.206, 17.94], [7.837, 2.639, 19.815], [2.463, 9.227, 21.792], [2.55, 0.247, 18.031], [7.796, 9.403, 18.242], [1.908, 3.04, 14.971], [9.461, 9.227, 21.79], [4.029, 9.228, 18.322], [2.525, 6.474, 19.424], [4.213, 8.9, 23.605], [9.821, 8.1, 18.213], [0.708, 0.05, 19.836], [7.754, 7.935, 19.728], [2.458, 1.254, 21.59], [2.63, 1.433, 16.092], [0.658, 5.831, 19.914], [4.302, 5.317, 19.935], [5.962, 3.975, 21.791], [0.633, 2.678, 19.902], [9.463, 3.978, 21.794], [5.936, 6.909, 19.523], [4.154, 7.809, 19.765], [4.212, 1.208, 23.545], [0.711, 6.46, 23.555], [4.214, 10.339, 22.074], [6.426, 0.561, 17.754], [7.712, 6.458, 23.55], [2.463, 3.978, 21.789], [4.187, 7.613, 16.569], [7.67, 0.124, 19.929], [4.435, 0.061, 19.849], [5.979, 1.571, 19.508], [0.715, 3.649, 23.604], [5.951, 8.533, 18.201], [5.962, 7.754, 23.181], [0.711, 10.341, 22.075], [9.533, 1.584, 19.45], [7.711, 3.649, 23.606], [8.093, 8.531, 16.241], [0.711, 8.902, 23.604], [9.46, 1.255, 21.594], [4.011, 2.681, 19.634], [4.242, 4.106, 18.141], [6.124, 3.213, 18.148], [0.631, 8.026, 15.982], [0.734, 9.634, 17.898], [9.338, 6.668, 19.55], [9.461, 7.755, 23.181], [9.463, 6.506, 21.596], [4.213, 6.458, 23.553], [5.961, 2.503, 23.18], [5.96, 1.254, 21.594], [0.712, 1.208, 23.547], [2.245, 1.669, 19.523], [7.71, 8.9, 23.605], [1.356, 2.37, 17.353], [5.96, 6.502, 21.597], [4.641, 6.738, 14.213], [9.462, 2.503, 23.18], [2.461, 7.756, 23.184], [7.409, 0.423, 15.05], [7.654, 5.373, 19.938], [0.712, 5.093, 22.081], [5.963, 9.225, 21.788], [4.213, 5.092, 22.079], [7.713, 1.207, 23.551], [9.457, 6.945, 16.234], [7.713, 5.09, 22.079], [2.461, 6.506, 21.6], [2.462, 2.503, 23.176], [7.713, 10.341, 22.077], [4.212, 3.649, 23.604], [9.488, 2.222, 14.747], [7.837, 4.087, 18.343], [4.611, 7.567, 11.806], [10.58, 3.329, 16.012], [2.122, 8.233, 18.445], [4.142, 2.226, 17.152], [2.294, 8.944, 14.066], [9.458, 0.185, 17.913], [4.181, 1.822, 14.619], [9.846, 5.102, 15.394], [5.711, 5.732, 17.82], [8.818, 5.764, 17.783], [6.901, 6.528, 12.703], [8.045, 5.681, 13.857], [3.76, 3.699, 13.98], [8.134, 9.186, 14.261], [4.059, 8.669, 14.907], [0.448, 4.183, 12.19], [5.674, 1.388, 16.065], [5.291, 6.079, 16.009], [4.382, 4.553, 15.779], [7.004, 5.804, 15.38], [4.279, 10.253, 16.132], [1.244, -0.095, 15.964]]}, "run_times": ["melt and quench of 2 cells with the learned potential PET-MAD, 64 runs (168 atoms): 2,033 to 5,583 s each on 4 vCPUs (AMD EPYC, Intel Xeon).", "r²SCAN relaxation, 127 runs (168 atoms): 109 to 1,089 s each on 16 vCPUs (AMD EPYC, Intel Xeon).", "HSE06 single point, 3 runs (168 atoms): 490 to 1,494 s each on 16 vCPUs (AMD EPYC, Intel Xeon)."]}